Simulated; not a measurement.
{"formula": "AgCdInS3", "space_group": "Cm", "property": "effective masses", "method": {"name": "r²SCAN+rVV10 without spin–orbit coupling or phonons, as the bare bands' conductivity masses, averaged over each edge's carriers at 300 K", "program": "The DFT code and BoltzTraP2 26.3.1"}, "notes": ["A carrier's mass is the harmonic mean over directions.", "The distance to the next band is the least at one k-point, among the states within 0.1 eV of the edge.", "Coordinates of k are in the reciprocal axes of the conventional cell.", "The remaining notes are on the crystal's structure and ground state.", "r²SCAN+rVV10 puts Cu's and Ag's filled d levels too high, so such a compound's gap is typically 0.6 to 1.1 eV too narrow, and can close."], "caution": "Some of these results are doubtful; see the notes after them.", "structure": {"cell": {"a": 13.644, "b": 4.071, "c": 5.881, "beta": 115.64}, "sites": [["Ag", "2a", 0, 0, 0], ["Cd", "2a", 0.3357, 0, 0.3373], ["In", "2a", 0.6627, 0, 0.651], ["S", "2a", 0.167, 0, 0.9071], ["S", "2a", 0.5003, 0, 0.2549], ["S", "2a", 0.829, 0, 0.5848]], "relaxed_in": "r²SCAN+rVV10", "starting_structure": "a calculated one, made by putting other elements into a structure from the Materials Project or the Crystallography Open Database and relaxing it with the learned potential PET-OMat"}, "values": {"electron_mass_mₑ": 0.14, "electron_masses_by_direction_mₑ": {"along b": 0.13, "at 30° from the normal to the bc plane": 0.15, "at 30° from c": 0.15}, "electron_density_of_states_mass_mₑ": 0.13, "effective_density_of_conduction_states_at_300_K_per_cm3": 1.2e+18, "conduction_bottom_at": "Γ", "distance_to_the_next_conduction_band_eV": 2.44, "hole_mass_mₑ": 0.81, "hole_masses_by_direction_mₑ": {"along b": 0.32, "along c": 1.9, "normal to the bc plane": 36}, "hole_density_of_states_mass_mₑ": 2.5, "effective_density_of_valence_states_at_300_K_per_cm3": 1e+20, "valence_top_at": "zone-boundary point k = (1, 0, 0)", "distance_to_the_next_valence_band_eV": 0.38}, "ground_state": {"method": "r²SCAN+rVV10", "program": "dft", "energy_above_hull_meV_per_atom": 20, "magnetic_order": "none"}, "notes_on_the_results": {"notes": ["The gap of these bands, 0.56 eV, is well under HSE06's with spin–orbit coupling, 1.24, so a light band's mass is probably too light."], "on_the_method": {"known_error": "These bands' gap is far from HSE06's, which our tests don't cover, and a light band's mass can then be off by a factor of two or more."}}, "run_times": {"this_property": ["r²SCAN+rVV10 single point with band energies (6 atoms, 144 k-points, bands at 102 k-points): 17 s on 4 vCPUs (AMD EPYC).", "r²SCAN+rVV10 single point with band energies, 4 runs (6 atoms, 144 k-points): from 10 s (bands at 320 k-points) to 20 s (bands at 258 k-points) on 16 vCPUs, summing to 52 s.", "BoltzTraP2, band interpolation and Boltzmann transport (6 atoms, 4 bands, 578 irreducible k-points): 7 s on 4 vCPUs (Intel Xeon).", "Together these used 15 vCPU-minutes."]}}